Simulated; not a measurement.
{"formula": "YCrFeSi2", "space_group": "I-4m2", "property": "orbital make-up of the electronic states", "method": {"name": "r²SCAN, with Löwdin's projections of the states", "program": "our DFT code", "known_error": "In our tests on 61 crystals, our DFT code and VASP agreed within 0.05 eV on a centre and 1 point on a share nine times in ten, but another choice of orbitals often changes a share by 10 to 60% of itself, and typically moves a centre by 0.1 eV, or by 0.3 for an early metal's d and 0.7 for a metal's p."}, "notes": ["Our DFT code projects the states on free atoms' orbitals, made orthogonal by Löwdin's method, and our own script averages over energy, so counts and shares are approximate.", "A shell's centre is the mean energy of the middle 80% of its filled states, over all its element's atoms, and its marks are the means around their 10% and 90% points. Its count includes its share of the bonds, so a formally empty shell has one too.", "Energies are from the Fermi level, and states are counted down to −12 eV, or −17 for Y 4d, Cr 3d and Si 3p. A shell may have gaps between its marks, so its centre is a mean and needn't be a level. Weight in a distant band can pull a mark far out, and the centre too.", "Densities of states are of both spins, and are converged to about 5%, except beside narrow peaks and in dips. Those at the Fermi level are averaged over about 0.1 eV, so beside a steep edge they take in its tail.", "The rest of the states lies in shells that aren't named, such as most elements' outer s, or in no orbital, as between the atoms. Most metals' empty p shells aren't projected on, so their neighbours' counts and shares take in part of that weight.", "The d shell of Y is wide enough to take in part of the neighbours' states, so its weight in the filled states and at the Fermi level can be too high.", "The remaining notes are on the crystal's structure and ground state.", "r²SCAN puts the magnetic metals Cr, Fe and Co too low in energy beside many of their compounds, so one that has been made can seem unstable, most of all where that element is among its competing phases.", "r²SCAN can give a metal moments that are too large, or that the real one lacks, and can choose the wrong order."], "caution": "The crystal's structure or ground state is in some doubt; see the notes after the results.", "values": {"filled_shells": {"Y 4d": {"electrons_per_atom": 2.2, "centre_eV": -2.73, "lower_mark_eV": -7.9, "upper_mark_eV": -0.5}, "Cr 3d": {"electrons_per_atom": 5.2, "centre_eV": -1.91, "lower_mark_eV": -4.3, "upper_mark_eV": -0.6}, "Fe 3d": {"electrons_per_atom": 6.8, "centre_eV": -2.24, "lower_mark_eV": -4.0, "upper_mark_eV": -0.7}, "Si 3p": {"electrons_per_atom": 3.1, "centre_eV": -3.29, "lower_mark_eV": -5.9, "upper_mark_eV": -1.3}}, "states_at_the_fermi_level_per_eV_per_atom": 0.39, "mean_states_per_eV_per_atom_in_ranges_from_the_fermi_level": {"−1.5 to 0 eV": 0.81, "−0.3 to 0 eV": 0.43, "0 to 0.3 eV": 0.41, "0 to 1.5 eV": 0.58}, "shares_at_the_fermi_level_percent": {"Cr 3d": 32, "Fe 3d": 30, "Y 4d": 18, "Si 3p": 11, "the rest": 9}, "states_at_the_fermi_level_per_eV_per_atom_of_its_element": {"Y 4d": 0.36, "Cr 3d": 0.63, "Fe 3d": 0.57, "Si 3p": 0.1}}, "structure": {"cell": {"a": 3.902, "c": 10.409}, "sites": [["Y", "2a", 0, 0, 0], ["Cr", "2c", 0, 0.5, 0.25], ["Fe", "2d", 0, 0.5, 0.75], ["Si", "4e", 0, 0, 0.3818]], "relaxed_in": "r²SCAN", "starting_structure": "a calculated one from the Alexandria database"}, "ground_state": {"method": "r²SCAN", "program": "our DFT code", "energy_above_hull_meV_per_atom": 30, "magnetic_order": "antiferromagnetic"}, "notes_on_the_results": {"notes": ["Within 1.5 eV of the Fermi level the density of states, per eV and atom and averaged over about 0.1 eV, is highest (1.24) at −1.05 eV. Within 1.5 eV of the Fermi level it is lowest (0.23) at +0.50 eV.", "The remaining notes are on the crystal's structure and ground state.", "Another structure of this formula, one from our own calculations in space group P4/nmm, lies 10 meV per atom below the crystal."]}, "run_times": {"this_property": ["Our DFT code, r²SCAN single point with density of states (20 atoms, 196 k-points, 1,008-point k-mesh for the density of states, spin-polarised): 2.5 min on 16 vCPUs (AMD EPYC)."]}}